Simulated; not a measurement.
{"formula": "AgCuCdSiTe4", "space_group": "I-4", "property": "point defect", "of": {"defect": "Cd vacancy"}, "method": {"name": "r²SCAN+rVV10 supercell at one k-point, searched from several starting structures in PBEsol, corrected for its size, and set against HSE06's band edges", "program": "VASP 6.6.1, with our DFT code for the band edges and the permittivity, and pydefect 0.10.1 for the correction", "known_error": "This sort of defect wasn't checked systematically, but donors' levels deeper than 0.1 eV were 0.4 eV from measured ones on average, and anion vacancies' 0.6 eV; formation energies were 0.5 eV off for Schottky and Frenkel pairs, nearly all in halides, and a like calculation of neutral oxygen vacancies was 0.8 eV off."}, "notes": ["Charges from +2 to −2 were calculated, in a supercell of 48 atoms whose images lie 11.5 Å apart. There, at one mean-value k-point, away from Γ, VASP relaxed ten defect structures with PBEsol, and then, with r²SCAN+rVV10, the best at each charge that the defect held. A relaxation stops, often at its first step in the second functional, once it is predicted to gain under 4 meV more in the first or 8 meV in the second, and that gain is counted. One that runs out of steps may have up to 50 meV left. The size correction (after Kumagai and Oba) uses a static permittivity of 11.9 to 12.7 by axis.", "At a charge of 0 or above, the vacancy's holes can bond the anions around it in many ways. So further starting structures brought those anions together, or moved one towards the empty site. The most promising new structures, if any, were also relaxed in r²SCAN+rVV10, and count where it finds them clearly lower. A still lower one isn't ruled out.", "The remaining notes are on the crystal's structure and ground state.", "r²SCAN+rVV10 puts Cu's and Ag's filled d levels too high, so such a compound's gap is typically 0.6 to 1.1 eV too narrow, and can close.", "With spin–orbit coupling a gap in r²SCAN+rVV10 is usually too narrow, so it needn't be nearer the real one than the gap without."], "caution": "Some of these results are doubtful; see the notes after them.", "structure": {"cell": {"a": 6.231, "c": 12.021}, "sites": [["Ag", "2a", 0, 0, 0], ["Cu", "2b", 0, 0, 0.5], ["Cd", "2c", 0, 0.5, 0.25], ["Si", "2d", 0, 0.5, 0.75], ["Te", "8g", 0.2151, 0.2581, 0.6214]], "relaxed_in": "r²SCAN+rVV10", "starting_structure": "a calculated one from the Open Quantum Materials Database"}, "values": {"host_band_gap_eV": 1.16, "stable_charges": [0, -1, -2], "further_charges_may_be_stable": true, "transition_levels": [{"charges": "0/-1", "above_valence_band_eV": 0.04, "below_conduction_band_eV": 1.13, "kind": "shallow acceptor"}, {"charges": "-1/-2", "above_valence_band_eV": 0.15, "below_conduction_band_eV": 1.01, "kind": "shallow acceptor"}], "formation_energy_with_fermi_level_at_valence_band_top_eV": {"0": 1.35, "-1": 1.39, "-2": 1.54}, "formation_energy_with_fermi_level_in_mid_gap_eV": 0.38, "growth_for_these_energies": {"favours_the_defect": "most", "chemical_potentials_from_elements_at_0_K_eV": {"Cd": -1.02}, "in_equilibrium_with": ["the phases into which the crystal would decompose, in its place", "solid CdTe from the Materials Project", "solid Si₂Te₃ from our own calculations", "solid SiTe₂ (structure by analogy)"]}}, "ground_state": {"method": "r²SCAN+rVV10", "program": "our DFT code", "energy_above_hull_meV_per_atom": 12, "magnetic_order": "none"}, "notes_on_the_results": {"notes": ["Aligned by the mean electrostatic potential, HSE06's valence-band top lies 0.37 eV below r²SCAN+rVV10's, and its conduction-band bottom 0.15 eV above r²SCAN+rVV10's, whose gap is 0.64 eV with the supercell's settings. These values leave out spin–orbit coupling, which narrows the ground state's gap by 0.18 eV. Unless it is said below, a deep level stays put while those edges move, so its depth changes by that edge's shift.", "The level (0/−1) is shallow: no deeper state of its hole was found by a search that began in PBEsol, and a hydrogen-like model with a calculated band mass of 0.41 free-electron masses binds it by roughly 0.037 eV. The level (−1/−2) is shallow: no deeper state of its hole was found by a search that began in PBEsol, and a hydrogen-like model with a calculated band mass of 0.41 free-electron masses binds it by roughly 0.15 eV.", "At a charge of −2, its 4 nearest Te (at first 2.85 Å away) move about 0.25 Å inwards.", "These energies put the crystal 12 meV per atom above its competing phases of other formulas, which is within the functional's error, so it is taken as level with them, which narrows the chemical potentials' range or fixes them.", "With the Fermi level at the conduction-band bottom, Ag on Cd's site and a distant vacancy of Ag together cost 0.6 eV less, so there this vacancy may turn into such a pair.", "With the Fermi level less than 0.39 eV below the conduction-band bottom its energy is below zero, so it would form until it had pushed the Fermi level back."]}, "run_times": {"this_property": ["Our DFT code, r²SCAN single point, 2 runs (8 atoms): 13 s (36 k-points) and 16 s (200 k-points) on 4 vCPUs.", "Our DFT code, r²SCAN single point with band energies, 3 runs (8 atoms): from 21 s (5×5×5 k-mesh, bands at 3 k-points) to 62 s (5×5×5 k-mesh, bands at 87 k-points) on 4 vCPUs (Intel Xeon), summing to 1.8 min.", "Our DFT code, HSE06 single point with band energies (8 atoms, 75 k-points, bands at 1 k-point): 65 s on 16 vCPUs (AMD EPYC).", "Our DFT code, HSE06 single point (8 atoms, 75 k-points): 52 s on 16 vCPUs (AMD EPYC).", "Our DFT code, r²SCAN DFPT Γ-point phonons, permittivity and Born charges with their ground state (8 atoms, 200 k-points, further k-points of its own for the field's response): 1.9 min on 16 vCPUs (AMD EPYC).", "pydefect, finite-size charge corrections, 5 runs: 2 to 3 s each on 4 vCPUs (AMD EPYC), summing to 13 s.", "Its runs, timed or not, include those on the perfect crystal, and any on an element, but not those behind its hull of competing phases."]}}